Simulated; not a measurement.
{"formula": "CrCl2", "space_group": "Pnnm", "property": "band gap and magnetic moments under pressure", "method": {"name": "r²SCAN+U (U = 1 eV on Cr), from cells of slightly less and more volume with the shape and atoms relaxed, at 0 K", "program": "dft", "known_error": "In our tests of r²SCAN on nine mostly stiff crystals without moments, the gap's dE/d ln V was on average 1.0 eV from the measured one and its dE/dP 7 meV per GPa, though a soft crystal's error per GPa can be many times that, and those tests say nothing of a magnet's slopes."}, "notes": ["The remaining notes are on the crystal's structure and ground state.", "In our tests on five chlorides and bromides, the gap in r²SCAN with a U was up to 1.5 eV too narrow.", "r²SCAN+U can choose the wrong magnetic order, or give one to a crystal that really has none."], "caution": "The crystal's structure or ground state is in some doubt; see the notes after the results.", "structure": {"cell": {"a": 6.046, "b": 6.71, "c": 3.472}, "sites": [["Cr", "2a", 0, 0, 0], ["Cl", "4g", 0.2765, 0.3607, 0]], "relaxed_in": "r²SCAN+U (U = 1 eV on Cr)", "starting_structure": "a measured one from the Crystallography Open Database"}, "values": {"gap_slope_with_pressure_meV_per_GPa": -190, "gap_slope_with_log_volume_eV": 3.26, "least_direct_gap_slope_with_log_volume_eV": 2.95, "log_moment_slope_with_log_volume": 0.08, "hydrostatic_bulk_modulus_GPa": 17.2}, "ground_state": {"method": "r²SCAN+U", "program": "dft", "energy_above_hull_meV_per_atom": 0, "band_gap_eV": 1.9, "magnetic_order": "antiferromagnetic"}, "notes_on_the_results": {"notes": ["With 2% less and more volume (steps of 0.02 in ln V), and the shape and atoms relaxed, in the same magnetic order, the pressure changes by +0.37 and −0.31 GPa, which is a bulk modulus of 17.2 GPa. Each 1% of volume changes a by 0.54%, b by 0.41% and c by 0.04%.", "The r²SCAN+U gap changes by −66 meV when squeezed and by +64 meV when stretched, so dE/d ln V is 3.26 eV and dE/dP is −189.8 meV per GPa.", "The least direct gap changes by −61 meV when squeezed and by +58 meV when stretched, so its dE/d ln V is 2.95 eV and its dE/dP is −172.1 meV per GPa.", "The integral of the spin density's size, which is 1.37 μB per atom, changes by −0.17% when squeezed and by +0.16% when stretched, so d ln m/d ln V is 0.08.", "The remaining notes are on the crystal's structure and ground state.", "The lowest calculated mixture of competing phases rests on the fitted energy of Cr, with which that metal's compounds are usually off by 0.1 eV for each of its atoms, and seldom by over 0.3. Alloys and other metal-rich compounds of Cr are left out in r²SCAN+U, and one of them might lower the mixture.", "In its magnetic order, a distortion strains the crystal by up to 0.6%, which is averaged out in the structure that is given."]}, "run_times": {"this_property": ["r²SCAN+U relaxation in a fixed cell, 7 runs (12 atoms, 150 k-points, spin-polarised): from 13 s (1 step) to 29 s (3 steps) on 16 vCPUs (AMD EPYC), summing to 2.2 min.", "r²SCAN+U single point with band energies, 3 runs (12 atoms, 150 k-points, bands at 62 k-points, spin-polarised): 14 to 23 s each on 16 vCPUs (AMD EPYC), summing to 52 s.", "Together these used 50 vCPU-minutes."]}}